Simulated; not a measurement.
{"formula": "Zr4Fe2N", "space_group": "Fd-3m", "property": "dilute substitutional solute", "of": {"solute": "Ta"}, "method": {"name": "r²SCAN supercell, relaxed in a fixed cell and corrected for its strain", "program": "dft", "known_error": "In pure non-magnetic metals, plain r²SCAN missed 22 measured heats of solution by 0.13 eV on average and up to 0.5, 32 changes of volume by 0.6 Å³ and up to 3.8, with transition metals' the worst, and 18 bindings with a vacancy by 0.07 eV and up to 0.2, and all three heats at saturation were 0.3 to 0.7 eV too high; no compound was checked; no magnet was checked in this functional."}, "notes": ["One atom of Ta took the place of one of Zr or Fe or N in an antiferromagnetic supercell of 56 atoms that repeats every 8.7 Å, and the atoms were relaxed in the fixed cell. Each of nine unlike sites was calculated.", "An element's sites are numbered in the order in which the structure lists them.", "The remaining notes are on the crystal's structure and ground state.", "r²SCAN can give a metal moments that are too large, or that the real one lacks, and can choose the wrong order."], "caution": "The crystal's structure or ground state is in some doubt; see the notes after the results.", "values": {"replaces": "Zr", "site": ["Zr", "16c", 0, 0, 0], "heat_of_solution_from_its_element_eV": -0.49, "chemical_potential_of_the_replaced_atom_for_that_heat_from_its_element_eV": 0.0, "heat_of_solution_at_saturation_eV": -0.49, "change_of_volume_Å3_per_solute_atom": -4.0}, "structure": {"origin_choice": 2, "cell": {"a": 12.255}, "sites": [["Zr", "16c", 0, 0, 0], ["Zr", "48f", 0.441, 0.125, 0.125], ["Fe", "32e", 0.2064, 0.2064, 0.2064], ["N", "16d", 0.5, 0.5, 0.5]], "relaxed_in": "r²SCAN", "starting_structure": "a calculated one from the Materials Project"}, "ground_state": {"method": "r²SCAN", "program": "dft", "energy_above_hull_meV_per_atom": 55, "magnetic_order": "antiferromagnetic"}, "notes_on_the_results": {"notes": ["Its heat of solution on Zr1 is −0.49 eV, counted from bcc Ta (space group Im-3m), so dissolving it gives off heat. By these energies the host lies above a mixture of other phases, and so can't grow in equilibrium. The conditions that those would set stand in for its growth, with a chemical potential, counted from the element at 0 K, of 0.00 eV for Zr. The heat would be −0.31 eV on Zr1, 0.19 eV on Fe, 0.31 eV on Fe, 0.60 eV on Zr2, 0.64 eV on Zr2, 0.64 eV on Zr2, 4.26 eV on N and 4.40 eV on N. None of the compounds of Ta that were calculated would form first in that growth, so the heat at saturation is the same. With little or no cost even then, it may dissolve far beyond the dilute limit, or form a compound that isn't listed. The host lies 55 meV per atom above its competing phases of other formulas, and is taken as level with them for the chemical potentials, which is a convention: setting them by the host and some of those phases could move a heat by many times that much.", "With the Ta on Zr1, relaxing moves the nearest atoms: 6 Fe by 0.07 Å inwards; 2 Zr by 0.03 Å inwards. The Ta stays on the site, and as nearest neighbours has 6 Fe at 2.58 Å and 2 Zr at 3.14 Å. By the cell's stress and the host's bulk modulus, each atom of Ta would shrink the crystal by 4.0 Å³, or 25% of a mean atom's volume. The Ta has next to no moment.", "On Zr1 the Ta would change the volume by −3.7 Å³, has a moment of 0.38 μB, and has 6 Fe at 2.57 Å. On Fe it would change the volume by +6.2 Å³, has a moment of 0.17 μB, and has 9 Zr at 2.74 to 3.21 Å and 3 Fe at 2.76 to 2.79 Å. On Fe it would change the volume by +6.6 Å³, has a moment of 0.13 μB, and has 9 Zr at 2.73 to 3.20 Å and 3 Fe at 2.78 Å. On Zr2 it would change the volume by −5.2 Å³, has next to no moment, and has 2 N at 2.20 Å. On N it would change the volume by +26.4 Å³, ends 0.96 Å off the site, has next to no moment, and has 5 Zr at 2.45 to 2.92 Å and 2 Fe at 2.84 Å.", "No site between the atoms was calculated. Each cell was relaxed again after the Ta had been pushed 0.3 Å off its place, so that no symmetry could hold it. That lowered the cell's energy by 0.90 eV for the lone Ta on N and 0.84 eV for the lone Ta on N, and the results above are for those forms. A lower form may still have been missed. Zero-point motion and the entropy of vibrations are left out.", "The remaining notes are on the crystal's structure and ground state.", "In its magnetic order, a distortion strains the crystal by up to 0.3% and shifts atoms by up to 0.03 Å, which is averaged out in the structure that is given."]}, "run_times": {"this_property": ["Choice of a supercell: 2 s on 16 vCPUs (AMD EPYC).", "r²SCAN single point, 37 runs (56 atoms, spin-polarised): from 49 s (24 k-points) to 12 min (150 k-points) on 16 vCPUs, summing to 2.1 h.", "r²SCAN relaxation in a fixed cell, 29 runs (56 atoms, 24 k-points, spin-polarised): from 83 s (4 steps) to 5.9 min (6 steps) on 16 vCPUs, summing to 90 min.", "Together these used 58 vCPU-hours.", "Its runs, timed or not, include those on the perfect crystal, but not any shared ones behind its elements' energies and its competing phases."]}}